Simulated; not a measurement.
{"formula": "PbIn2S4", "space_group": "Pnma", "property": "band gap", "method": {"name": "HSE06, without phonons or spin–orbit coupling, but for the values that name the coupling", "program": "dft", "known_error": "In our tests on 150 semiconductors to which it gave 1 to 4 eV, HSE06 missed the measured gap by 0.3 eV on average, and was up to about 1 eV too narrow in ionic ones."}, "notes": ["HSE06's band edges were sought on its k-mesh, at points where the ground state's bands lie at or near their edges, and where its own levels pointed to a narrower gap. So a place that symmetry doesn't fix is usually taken from those bands, and is only rough.", "The change that spin–orbit coupling makes to the gap is from HSE06 made self-consistent with it.", "In our tests on 16 gaps under 4 eV, HSE06 with the coupling was 0.2 eV narrower than measured on average, and it can be 1 eV narrower in an ionic crystal.", "Coordinates of k are in the reciprocal axes of the conventional cell."], "caution": "The crystal's structure or ground state is in some doubt; see the notes after the results.", "values": {"band_gap_eV": 2.14, "gap_type": "indirect", "valence_top_at": "Γ", "conduction_bottom_at": "zone-boundary point k = (0, 0.5, 0)", "least_direct_gap_eV": 2.43, "least_direct_gap_at": "near k = (0, 0, 0.39)", "band_gap_with_spin_orbit_eV": 2.0, "least_direct_gap_with_spin_orbit_eV": 2.35}, "structure": {"cell": {"a": 11.902, "b": 3.867, "c": 13.746}, "sites": [["Pb", "4c", 0.2541, 0.25, 0.1621], ["In", "4c", 0.0689, 0.25, 0.3872], ["In", "4c", 0.0802, 0.25, 0.9018], ["S", "4c", 0.0882, 0.25, 0.5724], ["S", "4c", 0.2946, 0.25, 0.8363], ["S", "4c", 0.3768, 0.25, 0.528], ["S", "4c", 0.4629, 0.25, 0.2807]], "relaxed_in": "r²SCAN", "starting_structure": "a measured one from the Crystallography Open Database"}, "ground_state": {"method": "r²SCAN", "program": "dft", "energy_above_hull_meV_per_atom": 0, "band_gap_eV": 1.73, "band_gap_with_spin_orbit_eV": 1.61, "magnetic_order": "none"}, "notes_on_the_results": {"notes": ["The remaining notes are on the crystal's structure and ground state.", "The crystal's relaxation moved far from the starting structure.", "Learned potentials relaxed some other structures of this formula and put them higher, and DFT didn't calculate them, so one may still be lower."]}, "run_times": {"this_property": ["HSE06 single point with band energies (28 atoms, 24 k-points, bands at 10 k-points): 78 s on 32 vCPUs (AMD EPYC).", "HSE06 single point with band energies (28 atoms, 6 k-points, bands at 3 k-points): 40 s on 16 vCPUs (AMD EPYC).", "HSE06+SOC single point with band energies (28 atoms, 6 k-points, bands at 3 k-points): 3.5 min on 32 vCPUs (AMD EPYC).", "Together these used 2.7 vCPU-hours."]}}